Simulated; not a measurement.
{"step": "CHNH* → HCN* + H*", "face": "Mo(110)", "about": "Part of a network of reactions for the thermal atomic layer deposition of Mo on itself. The slab was cut from the crystal at rev-vdW-DF2's lattice (a = 3.149 Å), and is 6.7 Å thick, with its lowest 50% of atoms held. In rev-vdW-DF2's tests of this slab with Cl, CO and an adatom, a finer k-mesh than the energies' moved an energy of adsorption by up to 0.03 eV (1.5%), a wider cell (where the site was the same) by 0.02 eV (0.8%), and more held layers by 0.02 eV (0.9%), where the percentages are of those energies' mean size. ", "method": "Plane-wave PAW DFT in our DFT code. rev-vdW-DF2 made the structures and vibrations, from starts that learned potentials proposed, and r²SCAN+rVV10, optB88-vdW and RPBE are single points on those structures. optB88-vdW is close kin to rev-vdW-DF2, so their agreement shows little, and RPBE has no dispersion, so it binds large fragments too weakly. A star marks what is adsorbed. Each fragment is alone in its cell on a clean face, where a film that grows is crowded and rough. Energies are electronic, with no zero-point energy unless they say so. The slab is Mo64, with its lowest 32 atoms held, in a cell of 1.12 nm² by 22.5 Å, with a dipole correction. Its k-mesh is 2×2 shifted for structures and 3×3 for energies, which are extrapolated from a Gaussian smearing of 0.2 eV. Each energy had a search for lower electronic states. rev-vdW-DF2's also tested for a magnet, and the other methods have spin only where it found one. Wavenumbers are with the slab held still, so by the reduced mass the stretch of a bond to one of its atoms is too low, by up to about half where that atom is much the lighter. Reactants and products are each at their lowest found, and apart, from runs that aren't among those timed here. Atoms count as bonded within 1.22 times the sum of their covalent radii plus 0.1 Å, and hollows of different stacking aren't told apart.", "search": "The learned potential PET-MAD began 18 scans and 40 guesses with the bonds half made, and refined the lowest, which it also tried at 24 other places. Another learned potential climbed from 32 copies of the lowest tops. DFT tried 2 of the lowest paths, and a lower one may exist. Moves between sites and conformers are taken to be faster than the step. One calculator jumped between all these structures, which is the likely cause of any warning on its trajectory's energy.", "known_errors": ["Against 15 barriers of small molecules on Ru, Rh, Ir and NiAl, derived from measurements (three are those of functionals that match molecular beams, one of them RPBE), the mean absolute error was 0.41 eV (46% of the mean size) in rev-vdW-DF2, 0.50 (55%) in r²SCAN+rVV10, 0.35 (39%) in optB88-vdW and 0.16 (18%) in RPBE. On average rev-vdW-DF2 put the 7 from the gas 0.56 eV (77%) too low, the 5 splittings on the surface 0.29 eV (31%) too low and the 3 recombinations 0.28 eV (22%) too high. In rev-vdW-DF2, 29 differences between them of over 0.2 eV (0.87 on average) were 58% off, and 86% had the right sign. So rev-vdW-DF2 missed our pass mark (0.2 eV and 25%, with differences under 50% off and 85% right in sign). RPBE met it. Trends between faces are barely tested. No measured case had a halogen, a precursor or a large ligand, or was on Mo or a silicide.", "A random 162 steps were searched again on PET-MAD alone, about three times as hard and from another seed. In rev-vdW-DF2 its top was over 0.1 eV lower (about 14% of a typical barrier) in 24, and that much higher in 11. Only 10 of the lower ones were converged saddles that lead to the products, and those were at most 0.5 eV lower.", "As a test of the program alone, VASP made r²SCAN+rVV10 single points on the same structures for 1099 steps of smaller fragments without spin. Its barriers differed from our DFT code's by a mean 0.004 eV (0.6% of their mean size), and by at most 0.03."], "outcome": "The top is a saddle that was converged on DFT's forces, with a negative curvature along its mode. DFT relaxations from its two sides gave the structures before and after it. Those could stop at 0.05 eV/Å, so either may be a shelf and no true minimum.", "top_above_the_reactants_eV": {"rev-vdW-DF2": 1.07, "r²SCAN+rVV10": 1.13, "optB88-vdW": 1.11, "RPBE": 1.08, "range": "0.06 eV, 5% of their mean size (0.06 eV without RPBE)"}, "reaction_energy_eV": {"rev-vdW-DF2": -0.67, "r²SCAN+rVV10": -0.73, "optB88-vdW": -0.66, "RPBE": -0.64, "range": "0.09 eV, 13% of their mean size (0.07 eV without RPBE)", "signs": "agree"}, "rates": {"about": "By transition-state theory, at kT/h over the highest in free energy of the top and the two sides, with no tunnelling, diffusion or count of equivalent paths. Where two fragments meet, a constant is per site, and is to be multiplied by both coverages. The adsorbate's atoms vibrate harmonically on a rigid slab, with imaginary modes and those under 50 cm⁻¹ raised to that, which understates the entropy of what is loosely bound.", "°C": [200, 300, 400], "forward": {"rev-vdW-DF2_zero_point_change_to_the_top_eV": -0.2, "rev-vdW-DF2_prefactor_over_the_top_at_300_°C_per_s": "1.1e+13", "log10_rate_constant_per_s": {"rev-vdW-DF2": [3.7, 5.4, 6.6], "r²SCAN+rVV10": [3.0, 4.9, 6.1], "optB88-vdW": [3.3, 5.0, 6.3], "RPBE": [3.6, 5.3, 6.5], "range": [0.7, 0.5, 0.5], "range_without_RPBE": [0.7, 0.5, 0.5]}}, "backward": {"rev-vdW-DF2_zero_point_change_to_the_top_eV": -0.06, "rev-vdW-DF2_prefactor_over_the_top_at_300_°C_per_s": "1.7e+13", "log10_rate_constant_per_s": {"rev-vdW-DF2": [-4.8, -1.6, 0.6], "r²SCAN+rVV10": [-6.0, -2.6, -0.2], "optB88-vdW": [-5.1, -1.9, 0.4], "RPBE": [-4.6, -1.5, 0.8], "range": [1.4, 1.1, 1.0], "range_without_RPBE": [1.2, 1.0, 0.8]}}}, "in_rev-vdW-DF2": {"apart": {"CHNH*": "C to 3 Mo; N to 3 Mo", "HCN*": "C to 3 Mo; N to 3 Mo", "H*": "H to 3 Mo"}, "along_the_path": {"before": {"eV_against_the_top_on_the_structures_mesh": -1.07, "parting_N3–H4_Å": 1.03, "bonded": "C to 3 Mo; N to 3 Mo"}, "top": {"eV_against_the_top_on_the_structures_mesh": 0.0, "parting_N3–H4_Å": 1.3, "bonded": "C to 3 Mo; N to 3 Mo; H to 1 Mo"}, "after": {"eV_against_the_top_on_the_structures_mesh": -1.73, "parting_N3–H4_Å": 3.21, "bonded": "C to 3 Mo; N to 3 Mo; H to 3 Mo"}}, "at_the_top": {"bonds_to_the_slab_Å": {"C1–Mo(s)": [2.23, 2.26, 2.31], "N3–Mo(s)": [2.1, 2.18, 2.43], "H4–Mo(s)": [1.95]}, "own_bonds_Å": {"C1–H2": 1.1, "C1–N3": 1.4, "N3–H4": 1.3}, "bader_charge_e": -1.23, "bader_charges_e": {"C1": -0.22, "H2": 0.06, "N3": -1.14, "H4": 0.07}, "work_function_eV": {"clean": 4.84, "with_it": 4.7}, "d_band_centre_of_the_bonded_atoms_when_clean_eV": -0.21, "largest_move_of_a_slab_atom_Å": 0.11, "wavenumbers_cm-1": "1262i 188 298 324 404 457 714 791 1021 1137 1323 2932", "structure_Å": "C1 0.00 0.00 1.56; H2 0.38 -0.20 2.57; N3 -1.00 0.98 1.48; H4 -0.61 2.22 1.58; Mo(s) -1.39 -0.96 0.07; Mo(s) 0.50 1.69 0.06; Mo(s) 1.35 -0.94 0.06; Mo(s) -2.38 1.63 0.04"}}, "run_times": ["a search for a fragment's poses with the learned potential PET-MAD (68 atoms): 68 s on 16 vCPUs (AMD EPYC).", "a search for a step's saddles with the learned potential PET-MAD (68 atoms): 242 s on 16 vCPUs (AMD EPYC).", "rev-vdW-DF2 search for a saddle and its ends in our DFT code, with the learned potential PET-MAD choosing the steps (68 atoms): 498 s on 16 vCPUs (AMD EPYC).", "rev-vdW-DF2 relaxation of a slab in our DFT code (64 atoms): 29 s on 16 vCPUs (AMD EPYC).", "rev-vdW-DF2 single point on a slab in our DFT code, with a search for lower electronic states, 3 runs (64 to 68 atoms): 19 to 242 s each on 16 vCPUs (AMD EPYC).", "r²SCAN+rVV10 single point on a slab in our DFT code, with a search for lower electronic states, 2 runs (64 to 68 atoms): 123 to 148 s each on 16 vCPUs (AMD EPYC).", "optB88-vdW single point on a slab in our DFT code, with a search for lower electronic states, 2 runs (64 to 68 atoms): 37 to 42 s each on 16 vCPUs (AMD EPYC).", "RPBE single point on a slab in our DFT code, with a search for lower electronic states, 2 runs (64 to 68 atoms): 32 to 33 s each on 16 vCPUs (AMD EPYC).", "searches for saddles and their ends with a learned potential, and not DFT (68 atoms): 17 s on one shared H100.", "rev-vdW-DF2 force constants of an adsorbate by finite differences in our DFT code (68 atoms): 296 s on 16 vCPUs (AMD EPYC)."]}